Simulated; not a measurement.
{"formula": "TiC", "space_group": "Fm-3m", "property": "the elastic constants, and the bulk, shear and Young's moduli", "method": {"name": "small strains, starting from the crystal as relaxed in r²SCAN+D3", "program": "our DFT code", "run_in": "r²SCAN+D3", "as_run": ["Our DFT code strained the relaxed crystal, in r²SCAN+D3."], "in_general": "The cell is strained slightly along each independent direction, its atoms are relaxed, and the elastic constants are read from the stresses, in the ground state's own method and magnetic order. The moduli are Hill's means for a dense polycrystal at 0 K. They say how a perfect crystal gives at first, and nothing of when it yields or breaks. Our DFT code, VASP or ABINIT gives the forces and stresses, and our own scripts fit the constants to them. Outside our DFT code they also relax the atoms, and they correct VASP's stress for its cutoff."}, "notes": ["Our DFT code strained the relaxed crystal, in r²SCAN+D3."], "structure": {"cell": {"a": 4.309}, "sites": [["Ti", "4a", 0, 0, 0], ["C", "4b", 0.5, 0.5, 0.5]], "relaxed_in": "r²SCAN+D3", "starting_structure": "a measured one from the Crystallography Open Database"}, "values": {"bulk_modulus_in_GPa": 271, "shear_modulus_in_GPa": 199, "Young's_modulus_in_GPa": 480}, "notes_on_the_results": {"notes": ["Elastic constants in GPa (atoms relaxed under strains of about 2%): C₁₁ = 554, C₁₂ = 129, C₄₄ = 191.", "A polycrystal, by Hill's mean: bulk modulus 271 GPa, shear modulus 199 GPa, Young's modulus 480 GPa, Poisson's ratio 0.20."]}, "run_times": {"this_calculation": ["Our DFT code, r²SCAN+D3 relaxation in a fixed cell for the elastic constants, 2 runs (2 atoms, 27×27×27 k-mesh, 1 step): 8 to 11 s each on 16 vCPUs."]}}